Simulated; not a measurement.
{"formula": "SnNbMoO6", "space_group": "P4_2nm", "property": "band gap and magnetic moments under pressure", "method": {"name": "r²SCAN+U (U = 2.7 eV on Mo), from cells of slightly less and more volume with the shape and atoms relaxed, at 0 K", "program": "dft", "known_error": "In our tests of r²SCAN on nine mostly stiff crystals without moments, the gap's dE/d ln V was on average 1.0 eV from the measured one and its dE/dP 7 meV per GPa, though a soft crystal's error per GPa can be many times that, and those tests say nothing of a magnet's slopes."}, "notes": ["The slopes leave out spin–orbit coupling, which can change them.", "The remaining notes are on the crystal's structure and ground state.", "The gap in r²SCAN+U may be too narrow, but a U on Mo or W can also open a gap in a crystal that is really a metal.", "r²SCAN+U can choose the wrong magnetic order, or give one to a crystal that really has none."], "values": {"gap_slope_with_pressure_meV_per_GPa": -13.2, "gap_slope_with_log_volume_eV": 2.79, "least_direct_gap_slope_with_log_volume_eV": 2.76, "log_moment_slope_with_log_volume": 0.15, "hydrostatic_bulk_modulus_GPa": 212}, "structure": {"cell": {"a": 4.781, "c": 9.5}, "sites": [["Sn", "2a", 0, 0, 0], ["Nb", "2a", 0, 0, 0.3359], ["Mo", "2a", 0, 0, 0.6672], ["O", "4c", 0.1876, 0.1876, 0.1716], ["O", "4c", 0.196, 0.196, 0.4889], ["O", "4c", 0.202, 0.202, 0.8376]], "relaxed_in": "r²SCAN+U (U = 2.7 eV on Mo)", "starting_structure": "a calculated one from the Alexandria database"}, "ground_state": {"method": "r²SCAN+U", "program": "dft", "energy_above_hull_meV_per_atom": 16, "band_gap_eV": 1.57, "band_gap_with_spin_orbit_eV": 1.57, "magnetic_order": "antiferromagnetic"}, "notes_on_the_results": {"notes": ["With 2% less and more volume (steps of 0.02 in ln V), and the shape and atoms relaxed, in the same magnetic order, the pressure changes by +4.45 and −4.03 GPa, which is a bulk modulus of 212 GPa. Each 1% of volume changes a by 0.40% and c by 0.21%.", "The r²SCAN+U gap changes by −56 meV when squeezed and by +56 meV when stretched, so dE/d ln V is 2.79 eV and dE/dP is −13.2 meV per GPa.", "The least direct gap changes by −55 meV when squeezed and by +56 meV when stretched, so its dE/d ln V is 2.76 eV and its dE/dP is −13.0 meV per GPa.", "The integral of the spin density's size, which is 0.34 μB per atom, changes by −0.30% when squeezed and by +0.30% when stretched, so d ln m/d ln V is 0.15."]}, "run_times": {"this_property": ["r²SCAN+U relaxation in a fixed cell, 5 runs (18 atoms, 192 k-points, spin-polarised): from 37 s (4 steps) to 54 s (5 steps) on 16 vCPUs (AMD EPYC), summing to 3.7 min.", "r²SCAN+U single point with band energies, 3 runs (18 atoms, 192 k-points, bands at 45 k-points, spin-polarised): 25 to 27 s each on 16 vCPUs (AMD EPYC), summing to 77 s.", "Together these used 79 vCPU-minutes."]}}